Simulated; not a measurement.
{"formula": "LaBSe3", "space_group": "Pna2_1", "property": "spin–orbit splittings at the band edges", "method": {"name": "r²SCAN with spin–orbit coupling", "program": "dft", "known_error": "In our tests on 11 semiconductors with no atom heavier than tellurium, r²SCAN's split-off energies were typically 5% under the measured ones (in Carrier and Wei, arXiv:cond-mat/0403409), while its gaps are usually too narrow, and its spin splittings have had only one test against measurement (Sakano et al., arXiv:1205.3005)."}, "notes": ["The bands, and so the gap, were made self-consistent with spin–orbit coupling, with no atom moved.", "Coordinates of k are in the reciprocal axes of the conventional cell.", "The remaining notes are on the crystal's structure and ground state.", "The gap in r²SCAN is typically 20 to 30% too narrow, by our tests."], "structure": {"cell": {"a": 8.108, "b": 6.341, "c": 9.466}, "sites": [["La", "4a", 0.1146, 0.0724, 0], ["B", "4a", 0.1463, 0.5983, 0.1705], ["Se", "4a", 0.0001, 0.5964, 0.0085], ["Se", "4a", 0.175, 0.8422, 0.2949], ["Se", "4a", 0.2013, 0.8634, 0.703]], "relaxed_in": "r²SCAN", "starting_structure": "a calculated one from the Open Quantum Materials Database"}, "values": {"r²SCAN_gap_without_the_coupling_eV": 2.23, "r²SCAN_gap_with_the_coupling_eV": 2.19, "valence_top_at": "Γ", "conduction_bottom_at": "near k = (0.31, 0.21, 0)", "valence_spin_splitting_meV": 0, "valence_spin_splitting_coefficient_α_eV_Å": 0.05, "conduction_spin_splitting_meV": 29}, "ground_state": {"method": "r²SCAN", "program": "dft", "energy_above_hull_meV_per_atom": 39, "magnetic_order": "none"}, "notes_on_the_results": {"notes": ["Without the coupling, neither edge is a threefold level that lies clear of the other bands, so no split-off energy is given.", "Spins at the valence edge: the band's two branches lie within 1 meV of each other. Near Γ they part by 2αk, with a linear coefficient α of 0.05 eV Å across [0 0 1] and next to nothing along it. The spins turn the opposite way to k as k goes round the point, in Dresselhaus's pattern. Their component along any one axis makes up at most 50% of their squared length, with each direction of k weighted by its splitting squared. Rashba's pattern makes up 0% of the spins' squared length, with the same weights.", "Spins at the conduction edge: the band's two branches lie 29 meV apart. The edge is a valley away from the k-points at which time reversal makes them meet, so it has no linear coefficient."]}, "run_times": {"this_property": ["r²SCAN+SOC single point with band energies (20 atoms, 24 k-points, with a search for the band edges over many further k-points): 3.3 min on 16 vCPUs (AMD EPYC)."]}}